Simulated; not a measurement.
{"formula": "Sr2ZnIn", "space_group": "P4/mmm", "property": "optical response and colour of a metal", "method": {"name": "r²SCAN", "program": "dft", "known_error": "In our tests on 21 metals, its reflectance near 633 nm missed the measured one by 4 percentage points in the median, but by 19 to 28 in copper, TiN and AuAl₂, and in an earlier test by 38 in VN."}, "notes": ["The spectrum is that of independent particles, without local fields or spin–orbit coupling. The free electrons' damping isn't calculated, but taken as 0.1 eV. The transitions between bands are smeared by 0.1 eV, and their lifetimes, which would smooth peaks and dips, are left out.", "A reflectance is a flat surface's at normal incidence, and the colour is that of its mirror reflection in daylight. They and ε are means over polarisations. The film is free-standing and has that mean ε, and the sunlight is AM1.5G. The sphere is far smaller than the wavelength, and a value for a range is a mean over photon energy. The dip is the lowest clear local minimum from 390 to 750 nm, and its place is only rough.", "The lowest plasmon is taken as the first energy at which ε₁ rises through zero with an ε₂ under 2, or under 5 if that zero is sharp. The strongest peak of energy loss can lie far higher. Over 8 eV ε₁ often grazes zero, so the plasmon can be many eV wide, and another zero could have counted. Its energy hasn't been tested against measurement."], "structure": {"cell": {"a": 3.923, "c": 8.156}, "sites": [["Sr", "2g", 0, 0, 0.237], ["Zn", "1c", 0.5, 0.5, 0], ["In", "1d", 0.5, 0.5, 0.5]], "relaxed_in": "r²SCAN", "starting_structure": "a calculated one from the Alexandria database"}, "values": {"unscreened_plasma_energy_of_free_electrons_eV": 4.7, "least_unscreened_plasma_energy_over_polarisations_eV": 3.73, "polarisation_of_plasmon_and_onset": "across c", "lowest_plasmon_eV": 10.09, "interband_onset_eV": null, "reflectance_percent": {"450 nm": 65, "550 nm": 59, "633 nm": 60, "650 nm": 59}, "permittivity_at_633_nm": {"ε1": -6.8, "ε2": 14}, "dip_in_reflectance": {"wavelength_nm": 670, "reflectance_percent": 58}, "interband_ε2": {"0.5 eV": 58, "0.75 eV": 45, "1 eV": 19, "1.25 eV": 14, "1.5 eV": 14, "2 eV": 13, "3 eV": 4.5, "5 eV": 5.3}, "plasmonic_quality_−ε1/ε2_at_633_nm": 0.49, "colour_CIELAB": {"L*": 82, "a*": 1, "b*": -3, "C*": 3}, "sunlight_absorbed_by_an_opaque_piece_percent": 34, "daylight_through_a_10_nm_film_percent": 34, "width_of_hyperbolic_range_eV": 0.0, "absorption_of_a_small_sphere_in_water_um2_per_um3": {"400 to 700 nm": 31, "700 to 1350 nm": 7.3}, "mean_interband_ε2_from_800_to_2500_nm": 28}, "ground_state": {"method": "r²SCAN", "program": "dft", "energy_above_hull_meV_per_atom": 41, "magnetic_order": "none"}, "notes_on_the_results": {"notes": ["The free electrons' plasma energy is 4.70 eV (5.1 across c and 3.7 along c). The plasmon is given for light polarised across c, where the crystal conducts best. With the transitions between bands, the lowest plasmon lies at 10.09 eV, where that polarisation's ε₁ rises through zero and ε₂, with the free electrons' part, is 0.39.", "Up to 8 eV, the mean ε₂ of the transitions between bands has local peaks of 59 at 0.5 eV, 5.4 at 5.0 eV and 2.0 at 7.3 eV. For light polarised across c, the ε₂ of the transitions between bands is already over 1 at 0.3 eV, the lowest energy that is looked at, so no onset is given. A clear window, in which it stays under 1 just above the plasmon, is looked for only where the plasmon lies under 5 eV.", "Between 0.5 and 5 eV, a small sphere of it in water absorbs with its most prominent peak at 3.72 eV, where its cross-section for each volume is 96 μm² per μm³ and ε is −2.2 + 3.2i. The sphere's plasmon needs ε₁ near −3.5 and a small ε₂.", "From 4.40 eV to 4.69 eV, ε₁ is negative for one polarisation and positive for another, and that is the widest of several such stretches. But to count as hyperbolic it has to be larger in size than ε₂ in both, and no such range is 0.05 eV wide. Within that stretch it comes nearest at 4.51 eV, where ε is −0.39 + 4.1i across c and 0.36 + 3.6i along c.", "The remaining notes are on the crystal's structure and ground state.", "The crystal's relaxation began in space group Pmmm with 4 atoms in the primitive cell, and ended within 0.03 Å of the higher symmetry of space group P4/mmm."]}, "run_times": {"this_property": ["r²SCAN single point with independent-particle optics (4 atoms, 486 k-points, 70 bands, k·p interpolation between the k-points): 50 s on 4 vCPUs (Intel Xeon)."]}}